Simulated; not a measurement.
{"formula": "Co2GeTa4Se12", "space_group": "C2/m", "property": "orbital make-up of the electronic states", "method": {"name": "r²SCAN+rVV10, with Löwdin's projections of the states", "program": "our DFT code", "known_error": "In our tests on 61 crystals, our DFT code and VASP agreed within 0.05 eV on a centre and 1 point on a share nine times in ten, but another choice of orbitals often changes a share by 10 to 60% of itself, and typically moves a centre by 0.1 eV, or by 0.3 for an early metal's d and 0.7 for a metal's p."}, "notes": ["Our DFT code projects the states on free atoms' orbitals, made orthogonal by Löwdin's method, and our own script averages over energy, so counts and shares are approximate.", "A shell's centre is the mean energy of the middle 80% of its filled states, over all its element's atoms, and its marks are the means around their 10% and 90% points. Its count includes its share of the bonds, so a formally empty shell has one too.", "Energies are from the Fermi level, and states are counted down to −12 eV, or −17 for Ge 4s, Ge 4p, Ta 5d and Se 4p. A shell may have gaps between its marks, so its centre is a mean and needn't be a level. Weight in a distant band can pull a mark far out, and the centre too.", "Densities of states are of both spins, and are converged to about 5%, except beside narrow peaks and in dips. Those at the Fermi level are averaged over about 0.1 eV, so beside a steep edge they take in its tail.", "The rest of the states lies in shells that aren't named, such as most elements' outer s, or in no orbital, as between the atoms. Most metals' empty p shells aren't projected on, so their neighbours' counts and shares take in part of that weight.", "These states are calculated without spin–orbit coupling, which would split Se 4p and Ta 5d."], "caution": "The crystal's structure or ground state is in some doubt; see the notes after the results.", "values": {"filled_shells": {"Co 3d": {"electrons_per_atom": 7.8, "centre_eV": -1.92, "lower_mark_eV": -4.1, "upper_mark_eV": -0.9}, "Ge 4s": {"electrons_per_atom": 1.7, "centre_eV": -7.03, "lower_mark_eV": -11.5, "upper_mark_eV": -0.6}, "Ge 4p": {"electrons_per_atom": 2.2, "centre_eV": null, "lower_mark_eV": null, "upper_mark_eV": -0.9}, "Ta 5d": {"electrons_per_atom": 3.9, "centre_eV": null, "lower_mark_eV": null, "upper_mark_eV": -0.8}, "Se 4p": {"electrons_per_atom": 4.3, "centre_eV": -3.38, "lower_mark_eV": -5.7, "upper_mark_eV": -1.2}}, "states_at_the_fermi_level_per_eV_per_atom": 0.13, "mean_states_per_eV_per_atom_in_ranges_from_the_fermi_level": {"−1.5 to 0 eV": 0.67, "−0.3 to 0 eV": 0.27, "0 to 0.3 eV": 0.13, "0 to 1.5 eV": 0.34}, "shares_at_the_fermi_level_percent": {"Se 4p": 37, "Ta 5d": 36, "Co 3d": 10, "Ge 4s": 9, "Ge 4p": 4, "the rest": 5}, "states_at_the_fermi_level_per_eV_per_atom_of_its_element": {"Co 3d": 0.12, "Ge 4s": 0.21, "Ge 4p": 0.094, "Ta 5d": 0.22, "Se 4p": 0.075}}, "structure": {"cell": {"a": 13.139, "b": 3.39, "c": 19.58, "beta": 107.55}, "sites": [["Co", "4i", 0.2335, 0, 0.2875], ["Ge", "2a", 0, 0, 0], ["Ta", "4i", 0.255, 0, 0.5924], ["Ta", "4i", 0.3676, 0, 0.8404], ["Se", "4i", 0.0244, 0, 0.8722], ["Se", "4i", 0.1313, 0, 0.4539], ["Se", "4i", 0.1802, 0, 0.7585], ["Se", "4i", 0.2008, 0, 0.0827], ["Se", "4i", 0.3799, 0, 0.3931], ["Se", "4i", 0.3963, 0, 0.7123]], "relaxed_in": "r²SCAN+rVV10", "starting_structure": "a calculated one from the Open Quantum Materials Database"}, "ground_state": {"method": "r²SCAN+rVV10", "program": "our DFT code", "energy_above_hull_meV_per_atom": 44, "magnetic_order": "none"}, "notes_on_the_results": {"notes": ["Part of Ge 4p lies far down, among the s bands, which pull its lower mark down to −12.4 eV, and can pull its centre too, which comes out at −3.97 eV, so neither is given as a value.", "Part of Ta 5d lies far down, among the s bands, which pull its lower mark down to −9.3 eV, and can pull its centre too, which comes out at −3.32 eV, so neither is given as a value.", "Within 1.5 eV of the Fermi level the density of states, per eV and atom and averaged over about 0.1 eV, is highest (1.17) at −1.15 eV. Within 1.5 eV of the Fermi level it is lowest (0.10) at +0.05 eV.", "The remaining notes are on the crystal's structure and ground state.", "The ground state's bands, in r²SCAN+rVV10, touch or overlap only slightly, and that functional can close a real gap."]}, "run_times": {"this_property": ["Our DFT code, r²SCAN+rVV10 single point with density of states (19 atoms, 11×11×11 k-mesh, 20×20×20 k-mesh for the density of states): 30 min on 16 vCPUs (Intel Xeon)."]}}